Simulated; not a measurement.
{"formula": "Cr3CoIr4", "space_group": "I4/mmm", "property": "plasma frequency and Fermi velocity", "method": {"name": "r²SCAN", "program": "The DFT code and BoltzTraP2 26.3.1", "known_error": "In our tests on 28 metals, its plasma frequencies missed the measured ones by 13% in the median and were mostly too high, most of all in the magnets Fe and FeSn, at 1.7 and 2.6 times the measured."}, "notes": ["BoltzTraP2 interpolated the bands from 637 irreducible k-points. The sums over the Fermi surface are at 300 K, without spin–orbit coupling. The plasma frequency is Drude's, unscreened. All electrons are taken to have one mean free path λ, which isn't calculated. Correlations that make electrons heavier are left out.", "These are the figures of the magnetic order that is given, and can change much with that order.", "The remaining notes are on the crystal's structure and ground state.", "r²SCAN puts the magnetic metals Cr, Fe and Co too low in energy beside many of their compounds, so one that has been made can seem unstable, most of all where that element is among its competing phases.", "r²SCAN can give a metal moments that are too large, or that the real one lacks, and can choose the wrong order.", "r²SCAN's large moments on Cr made several metals' volumes over 5% too large in our tests."], "structure": {"cell": {"a": 3.804, "c": 14.694}, "sites": [["Cr", "2a", 0, 0, 0], ["Cr", "4e", 0, 0, 0.2504], ["Co", "2b", 0, 0, 0.5], ["Ir", "8g", 0, 0.5, 0.1219]], "relaxed_in": "r²SCAN", "starting_structure": "a calculated one from the Alexandria database"}, "values": {"plasma_frequency_eV": 4.17, "rms_fermi_velocity_1e5_m_per_s": 3.49, "resistivity_times_mean_free_path_1e-16_ohm_m2": 10.5, "lowest_plasma_frequency_eV": 2.56, "highest_plasma_frequency_eV": 4.77, "resistivity_times_mean_free_path_along_best_axis_1e-16_ohm_m2": 8.03, "resistivity_times_mean_free_path_along_worst_axis_1e-16_ohm_m2": 26.8}, "ground_state": {"method": "r²SCAN", "program": "dft", "energy_above_hull_meV_per_atom": 16, "magnetic_order": "antiferromagnetic"}, "notes_on_the_results": {"notes": ["The plasma frequency is 4.77 eV in the ab plane and 2.56 along c, with a root mean square of 4.17. On their own k-mesh, these sums have 0.72 states per eV and atom at the Fermi level.", "The resistivity times λ is 8.03 × 10⁻¹⁶ Ω m² in the ab plane and 26.8 along c, with a harmonic mean of 10.5."]}, "run_times": {"this_property": ["r²SCAN single point with band energies, 8 runs (16 atoms, 400 k-points, spin-polarised): from 21 s (bands at 45 k-points) to 68 s (bands at 320 k-points) on 16 vCPUs (AMD EPYC), summing to 6.6 min.", "BoltzTraP2, band interpolation and Boltzmann transport, 4 runs (16 atoms, 36 bands): from 5 s (45 irreducible k-points) to 34 s (637 irreducible k-points) on 4 vCPUs (AMD EPYC), summing to 67 s.", "Together these used 1.8 vCPU-hours."]}}